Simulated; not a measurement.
{"formula": "Y5In2Bi", "space_group": "I4/mcm", "property": "relaxed structure and formation energy", "method": {"name": "r²SCAN", "program": "dft", "known_error": "On alloys and other crystals with few anions or none in our tests, it missed measured formation enthalpies by 0.05 eV per atom and volumes by 1.5% on average. Its competing phases and elements may have used any of our builds. Put on one zero, their energies agreed within 0.13 meV per atom in nine of ten, but about one magnetic run in fifty ended in another state."}, "notes": ["A learned potential took the relaxation's first steps, and DFT finished it. No distortion of lower symmetry was looked for, except any that an order of spins or orbitals brings, so the crystal may be unstable against one.", "The values with spin–orbit coupling rest on a further run, with no atom moved and the spins started along c. All the others leave it out.", "The hull is built from a list of measured and predicted phases of these elements, in the same method. Most of those were relaxed by a learned potential and then loosely by DFT, which in a few left the potential's cell as it was.", "In our tests the cohesive energies of 22 transition metals missed by 0.4 eV per atom on average, and a compound carries its elements' errors in proportion.", "Without spin–orbit coupling, which lowers free atoms of Tl, Pb, Bi and Po, the cohesive energy is too high.", "The states at the Fermi level are averaged over about 0.1 eV.", "A label such as Y1 counts that element's sites, in the structure's order.", "Our list of phases has no other structure of this formula, so none was compared."], "caution": "Some of these results are doubtful; see the notes after them.", "values": {"formation_energy_eV_per_atom": -0.639, "energy_above_hull_meV_per_atom": 38, "cohesive_energy_eV_per_atom": 4.1, "band_gap_eV": 0.0, "states_at_fermi_level_per_eV_per_atom": 0.69, "unenhanced_sommerfeld_coefficient_mJ_per_K2_per_mol_of_atoms": 1.63, "density_g_per_cm3": 6.28, "volume_Å3_per_atom": 29.2, "magnetic_order": "ferromagnetic", "kind_of_order_is_decided_in_this_method": true, "net_moment_μB_per_formula_unit": 2.12, "formation_energy_with_spin_orbit_eV_per_atom": -0.63, "band_gap_with_spin_orbit_eV": 0.0, "states_at_fermi_level_with_spin_orbit_per_eV_per_atom": 0.69, "dimensions_of_bonding": 3, "is_polar": false, "nearest_neighbours_Å": {"In–In": 3.12, "Y–In": 3.16, "Y–Bi": 3.39}, "neighbours": {"Y1": "4 In at 3.18 Å, 2 Bi at 3.49 Å and 8 Y at 3.71 Å", "Y2": "3 In (1 at 3.16 and 2 at 3.19 Å), 2 Bi at 3.39 Å and 6 Y at 3.52 to 3.84 Å", "In": "1 In at 3.12 Å and 8 Y (2 at 3.16, 2 at 3.18 and 4 at 3.19 Å)", "Bi": "10 Y (8 at 3.39 and 2 at 3.49 Å)"}, "lowest_mixture_of_other_formulas": [{"formula": "Y10In3Bi3", "space_group": "P-62m", "share_of_atoms": 0.667, "formation_energy_eV_per_atom": -0.738, "structure_is_from": "Alexandria"}, {"formula": "Y3In2", "space_group": "I4/mcm", "share_of_atoms": 0.208, "formation_energy_eV_per_atom": -0.592, "structure_is_by_analogy": true}, {"formula": "Y2In", "space_group": "P6_3/mmc", "share_of_atoms": 0.125, "formation_energy_eV_per_atom": -0.495, "structure_is_from": "the Materials Project"}], "energy_above_that_mixture_meV_per_atom": 38}, "structure": {"cell": {"a": 8.18, "c": 13.963}, "sites": [["Y", "4c", 0, 0, 0], ["Y", "16l", 0.1591, 0.6591, 0.149], ["In", "8h", 0.3651, 0.8651, 0], ["Bi", "4a", 0, 0, 0.25]], "relaxed_in": "r²SCAN", "before_relaxation": {"source": "a calculated one from the Alexandria database", "space_group": "I4/mcm", "cell": {"a": 8.256, "c": 13.735}, "sites": [["Y", "4c", 0, 0, 0], ["Y", "16l", 0.1565, 0.6565, 0.1497], ["In", "8h", 0.361, 0.861, 0], ["Bi", "4a", 0, 0, 0.25]]}}, "notes_on_the_results": {"notes": ["The formation energy is relative to hcp Y (ferromagnetic in r²SCAN, unlike the real metal; the moments lower that metal by about 40 meV per Y atom), tetragonal In and rhombohedral Bi.", "DFT often gives a metal weak moments that the real one lacks, so this one's may not be real."]}, "run_times": {"relaxation_and_ground_state": ["The learned potential PET-MAD, first guess at the structure, which DFT may not use (16 atoms): 12 s on 4 vCPUs (AMD EPYC).", "r²SCAN single point, 2 runs (16 atoms): 20 s (3×3×3 k-mesh, spin-polarised) and 33 s (5×5×5 k-mesh, light settings) on 4 vCPUs (Intel Xeon).", "r²SCAN single point, 17 runs (spin-polarised): from 12 s to 91 s (both of those: 16 atoms, 5×5×5 k-mesh, light settings) on 16 vCPUs, summing to 12 min.", "r²SCAN relaxation, 2 runs (spin-polarised): 30 s (16 atoms, 5×5×5 k-mesh, 5 steps) and 3.5 min (32 atoms, 75 k-points, 6 steps) on 16 vCPUs.", "r²SCAN single point with band energies (16 atoms, 200 k-points, bands at 61 k-points, spin-polarised): 1.7 min on 16 vCPUs (Intel Xeon).", "r²SCAN single point with density of states (16 atoms, 75 k-points, 600-point k-mesh for the density of states, spin-polarised): 41 s on 16 vCPUs (Intel Xeon).", "r²SCAN+SOC single point with density of states (16 atoms, 75 k-points, 600-point k-mesh for the density of states): 83 s on 16 vCPUs (AMD EPYC).", "Together these used 5.2 vCPU-hours."]}}